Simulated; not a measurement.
{"formula": "Cr2Ti3Nb(PO4)6", "space_group": "P1", "property": "altermagnetism and spin splitting", "method": {"name": "r²SCAN+U (U = 1 eV on Cr and 1.4 eV on Ti)", "program": "dft", "known_error": "Its classing of a given order agreed with a second analysis for all 137 antiferromagnets in our tests, so it is as sure as the calculated order and structure."}, "notes": ["These values belong to the calculated collinear order, which may well not be the real one, and another order would have others.", "The remaining notes are on the crystal's structure and ground state.", "In our tests on oxides, the gap in r²SCAN with a U missed measured ones by 0.5 eV on average, and was about as often too wide as too narrow.", "r²SCAN+U can choose the wrong magnetic order, or give one to a crystal that really has none.", "With a U, an order of the d orbitals can distort a crystal far more than it really does."], "caution": "The crystal's structure or ground state is in some doubt; see the notes after the results.", "structure": {"cell": {"a": 8.477, "b": 8.494, "c": 8.724, "alpha": 118.39, "beta": 91.78, "gamma": 118.54}, "sites": [["Cr", "1a", 0, 0, 0], ["Cr", "1a", 0.4984, 0.0053, 0.509], ["Ti", "1a", 0.1442, 0.7123, 0.8586], ["Ti", "1a", 0.3556, 0.2862, 0.6426], ["Ti", "1a", 0.8619, 0.2856, 0.1423], ["Nb", "1a", 0.646, 0.7093, 0.3548], ["P", "1a", 0.0518, 0.7917, 0.2478], ["P", "1a", 0.2551, 0.5136, 0.4646], ["P", "1a", 0.4501, 0.2036, 0.961], ["P", "1a", 0.5522, 0.7884, 0.0328], ["P", "1a", 0.7532, 0.4785, 0.5363], ["P", "1a", 0.956, 0.2035, 0.7486], ["O", "1a", 0.0083, 0.5714, 0.1792], ["O", "1a", 0.0518, 0.8313, 0.0933], ["O", "1a", 0.0988, 0.3441, 0.2753], ["O", "1a", 0.1056, 0.1733, 0.6762], ["O", "1a", 0.2026, 0.6363, 0.6206], ["O", "1a", 0.2422, 0.9646, 0.4089], ["O", "1a", 0.2558, 0.0399, 0.9535], ["O", "1a", 0.3311, 0.401, 0.5011], ["O", "1a", 0.3943, 0.8203, 0.0081], ["O", "1a", 0.4168, 0.6912, 0.4395], ["O", "1a", 0.4338, 0.1821, 0.777], ["O", "1a", 0.5026, 0.4307, 0.1236], ["O", "1a", 0.5093, 0.5723, 0.883], ["O", "1a", 0.5784, 0.8166, 0.2248], ["O", "1a", 0.5911, 0.3071, 0.5561], ["O", "1a", 0.6077, 0.1793, 0.0034], ["O", "1a", 0.6831, 0.5949, 0.486], ["O", "1a", 0.7483, 0.9655, 0.0531], ["O", "1a", 0.7562, 0.0226, 0.5861], ["O", "1a", 0.8125, 0.367, 0.3814], ["O", "1a", 0.8896, 0.807, 0.3205], ["O", "1a", 0.9093, 0.6606, 0.7232], ["O", "1a", 0.9428, 0.1655, 0.9059], ["O", "1a", 0.9866, 0.4167, 0.8071]], "relaxed_in": "r²SCAN+U (U = 1 eV on Cr and 1.4 eV on Ti)", "starting_structure": "a calculated one from the Materials Project"}, "values": {"is_altermagnet": false, "largest_spin_moment_within_a_sphere_μB": 3.24}, "ground_state": {"method": "r²SCAN+U", "program": "dft", "energy_above_hull_meV_per_atom": 46, "magnetic_order": "antiferromagnetic", "kind_of_order_is_decided_in_this_method": false}, "notes_on_the_results": {"notes": ["In the calculated order, spins are opposed in all of the Cr2–Ti2 pairs at 2.95 Å and in all of the Cr1–Ti3 pairs at 2.96 Å. An element's sites are numbered as they come in the structure. The real crystal's pattern can be another.", "It isn't an altermagnet, since a translation takes one spin's atoms to the other's, which makes the two spins' bands the same at every k-point. None of the orders that were searched is one.", "The remaining notes are on the crystal's structure and ground state.", "The crystal's relaxation began in space group R3 with 36 atoms in the primitive cell, and didn't keep that symmetry.", "The magnetic order is undecided, since the lowest states are too close to rank with confidence.", "The gap depends on the order: in r²SCAN+U and on the same k-points, another state, with a net moment of 1.0 μB per formula unit, has a gap that is 0.06 eV wider."]}}